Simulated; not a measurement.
{"formula": "Os", "space_group": "P6_3/mmc", "property": "sound speeds, the Debye temperature, and rough estimates of the thermal conductivity", "method": {"name": "Christoffel's equation for sound, starting from the crystal as relaxed in SCAN", "program": "VASP 6.6.1", "run_in": "SCAN", "by_quantity": ["Debye temperature, longitudinal speed of sound, transverse speed of sound: SCAN, from the elastic constants"], "in_general": "The elastic constants, from strained cells in the ground state's own method, give the speeds and the Debye temperature. Cahill's model gives the conductivity of a glass, and Slack's formula a rough one for the crystal, with no scattering calculated and the anharmonicity guessed from Poisson's ratio. In our test on 51 measured crystals, with r²SCAN's elastic constants, Slack's was typically off by a factor of 2.6, either way. The ground state's own program gives the stresses. Our own scripts fit the elastic constants to them, and apply the published formulas."}, "structure": {"cell": {"a": 2.717, "c": 4.279}, "sites": [["Os", "2c", "1/3", "2/3", 0.25]], "relaxed_in": "SCAN", "starting_structure": "a measured one from the Crystallography Open Database"}, "values": {"longitudinal_sound_speed_of_a_polycrystal_in_km/s": 6.13, "shear_sound_speed_of_a_polycrystal_in_km/s": 3.61, "Debye_mean_of_the_sound_speeds_in_km/s": 4.0, "highest_sound_speed_in_any_direction_in_km/s": 6.41, "lowest_sound_speed_in_any_direction_in_km/s": 3.56, "acoustic_impedance_of_a_polycrystal_in_MRayl": 141.4, "Debye_temperature_from_the_elastic_constants_in_K": 498, "least_lattice_thermal_conductivity_at_300_K_by_Cahill's_model_in_W/(m_K)": 1.11, "lattice_thermal_conductivity_at_300_K_by_Slack's_formula_in_W/(m_K)": null}, "notes_on_the_results": {"notes": ["Sound, from the elastic constants by VASP's SCAN: in a polycrystal 6.13 km/s lengthwise and 3.61 in shear, from a bulk modulus of 465 GPa, a shear modulus of 301 GPa and a density of 23.09 g/cm³. Its acoustic impedance is 141.4 MRayl.", "The three waves' speeds in km/s are 6.04, 3.59 and 3.56 along a; 6.41, 3.59 and 3.59 along c. Over all directions they range from 3.56 to 6.41.", "Debye temperature: 498 K, from a mean speed of 4.00 km/s, which is over the single crystal's directions and weights the slowest waves most.", "Cahill's model gives 1.11 W/(m K) at 300 K for the conductivity that its lattice would have as a glass, which is roughly the least that it could have.", "In SCAN it is a metal, whose electrons carry and scatter heat, so Slack's estimate is left out."]}, "run_times": {"this_calculation": ["The learned potential PET-OMat, finite-difference Hessian to precondition DFT's relaxation, 4 runs (2 atoms): 1 to 9 s each on 4 vCPUs (Intel Xeon), summing to 19 s.", "VASP, SCAN relaxation in a fixed cell for the elastic constants, 2 runs (2 atoms, 17,100 k-points, 1 step): 81 to 84 s each on 16 vCPUs (AMD EPYC).", "VASP, SCAN relaxation in a fixed cell for the elastic constants, 2 runs (2 atoms, 17,100 k-points, 2 steps): 6.5 to 6.6 min each on 32 vCPUs.", "Together these used 7.8 vCPU-hours."]}}